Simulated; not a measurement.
{"title": "SiH₂ leaving (*Ge)(*GeH)(*Si)SiH, with its neighbour's H, on Si₀.₅Ge₀.₅(100)-(2×1), with one H on each dimer atom, at site 2", "sort": "elimination of a divalent product", "process": "chemical etching, by neutral molecules or atoms in a vacuum, with no ions, light or solvent", "equation": "(*Ge)(*GeH)(*Si)SiH → the surface without it + SiH₂(g)", "notation": "A star marks an atom that is bound to the rest of the solid, a dot a dangling bond, and (g) one molecule or atom in the gas.", "surface": "Si₀.₅Ge₀.₅(100)-(2×1), with one H on each dimer atom.", "series": [{"series": "A surface atom takes its neighbour's end group and leaves with two (the atom's end groups: H; the atom's bonds to the solid: 3; the group that moves: H)", "what_changes": "the surface and its site", "here": "Si₀.₅Ge₀.₅(100)-(2×1), with one H on each dimer atom; site 2; (*Ge)(*GeH)(*Si)SiH"}], "method": {"slab": "The slab was cut from the bulk crystal, with 7 atomic layers and an H-capped back. The lowest 2 layers and their H are held. For this record DFT relaxed all but the 32 held atoms of the slab's 80 (Ge₂₈Si₂₈H₂₄), in a periodic cell of 11.07 by 11.07 Å at 90° (1.22 nm²) that is 25 Å high. The cell's sides and the held atoms' places were set beforehand, with our DFT code, another plane-wave PAW code.", "dft": "Plane-wave PAW DFT in VASP 6.6.1, with a cutoff of 500 eV, a 2×2 mesh of k-points shifted from Γ by 0.5 and 0.5 of a step, Gaussian smearing of 0.01 eV and a dipole correction. Each gas is one molecule in a box, at the same cutoff. The PAW datasets are VASP's Ge_GW, Ge_d, H_GW and Si, whose projectors are applied in real space on slabs. Of an element's two, the one with the d shell as valence is for its atoms in the bonds that the search named, those that leave, those bound to N, O or F before the step, and a gas's. Structures were converged on r²SCAN+rVV10's own forces, to 0.03 eV/Å unless a doubt says otherwise, by our optimiser, in which a learned potential only chooses the next point. Each energy is then a single point from a fresh start, with its total moment held at a whole number. Where a closed shell on a slab had orbitals that polarise easily, or a narrow gap, a start with opposed moments was tried too, and a triplet if that won, if the gap was narrow or, in r²SCAN+rVV10, if one atom had filled and empty levels close together. A molecule with a small gap was tried at other total moments. Other methods began from r²SCAN+rVV10's moments, and on a slab kept an open shell's total. The lowest state is given, and that search can miss a lower one. The values in HSE06-D3(BJ), rev-vdW-DF2 and RPBE are such single points on r²SCAN+rVV10's structures, and not those methods' own minima or saddles. RPBE has no dispersion term, so can put a state that dispersion binds, as it does a large adsorbed molecule, far too high. Short launches in RPBE start each run, seed its spins, and print the charges of r²SCAN+rVV10's orbitals, which they then hold still. Their energies and forces, of which VASP can warn, aren't used. HSE06's exact exchange is on VASP's coarser grid (PRECFOCK = Fast), which by an estimate puts about 1% of such cases off by 0.02 to 0.05 eV, or over 10% of a small value.", "search": "Paths were searched with the potential PET-MAD (PET-MAD-S 1.6, learned from r²SCAN without spin), with D3(BJ) added. From 3 choices of reacting atoms it relaxed 123 poses with the bonds half made, tried to climb from 9 of them to saddles, and drove the bonds from 10 other starts, and found 8 paths, repeats included. The choices were of these sorts: directly; with the two other neighbours drawn together; with the giver drawn towards the vacancy. 4 of the lowest paths were then tried in DFT. The record gives the lowest, preferring those without side reactions. Each saddle has a negative curvature in DFT, and was followed down on both sides. A lower path, or another reaction altogether, may exist. Beside those counts, a second search from 26 new starts, with another learned potential, offered DFT no further path. The lowest product was also sought by a second search, from new starts.", "zero_point_terms": "They are harmonic, from the vibrations of 16 atoms at and around the reacting bonds, with all the others held. DFT's are from central differences of 0.03 Å, which soften the turning of an X–H, so that a free H₂'s or HF's reads up to about 200i cm⁻¹. "}, "known_errors": ["Against seven measured activation energies of eliminations from silanes, halodisilanes and germanes in the gas, r²SCAN+rVV10 with zero-point terms was off by 0.18 eV on average (8%), and missed our mark on the changes between like reactions (0.28 eV off, or about 100% of their mean size). On those molecules ωB97M-V (7%) and CCSD(T) (5%) met our marks. Taking SiF₂, SiCl₂, GeCl₂ or GeBr₂ out of a whole dimer on a perfect (100) terrace needed about twice the energy that their measured desorption temperatures imply (2.1 eV or 93% more, for an assumed prefactor of 10¹⁴ per second), which missed our mark, so a real face probably loses them by another route. These checks, and any counts of repeated searches, are from calculations in our DFT code, another code. The quickest 26 of 28 steps that were searched afresh in both codes had the same sort of outcome, though in one a search found only a part of the path. Their r²SCAN+rVV10 barriers and other energies differed by a mean 0.018 eV (under 2%), and by at most 0.05 eV but for two reaction energies (0.13 and 0.28 eV), whose searches probably found different products. The other 2 weren't compared.", "In a random 44 steps with a whole barrier, a harder search from another seed moved that by a mean 0.04 eV (3%), and lowered no highest saddle by over 0.05 eV, but in two it found only a barrier 0.3 or 0.5 eV (5 or 48%) higher. Of eight with a partial or stray path, it lowered one by 1.05 eV (75% of those barriers' mean). Of 11 with no barrier, it gave a saddle in one. ", "Energies are electronic ones, extrapolated to no smearing, with no zero-point, thermal or entropy terms and no spin–orbit coupling. They hold for this slab and coverage, and the slab's size wasn't varied for this case."], "doubts": ["This takes an atom from a perfect terrace, and leaves its neighbour stranded beside the vacancy. On a real face that neighbour can move away, and atoms at steps and defects can leave first, which weren't calculated.", "The alloy is one random arrangement, with each layer half Ge and every dimer Si–Ge, whereas Ge gathers at a real face.", "Some of these results are doubtful; see the notes after them."], "reacting_bonds": {"mechanism_searched": "The reacting Si atom takes H from a neighbour to which it's bonded, and parts from all three of its neighbours.", "site_and_mechanism": "with the two other neighbours drawn together", "bonds_to_form": ["Si49–H76"], "bonds_to_break": ["Ge52–H76", "Si49–Ge41", "Si49–Si42", "Si49–Ge52"], "pairs_that_the_search_drew_together": ["Ge41–Si42"]}, "outcome": "One saddle was found on the path. After that the new bonds are made, but what leaves had to be dragged off, and fell back when it was let go, so the path's end is no minimum. The path's end lies 2.58 eV above the saddle, so the whole step needs more than its barrier. The step's largest rise is from the surface before the step to the products apart.", "values": [{"quantity": "barrier, for a part of the step", "definition": "The energy of the saddle less that of the surface before the step.", "eV": {"r²SCAN+rVV10": 1.31, "HSE06-D3(BJ)": 1.35, "rev-vdW-DF2": 1.15, "RPBE": 1.17}, "agreement": "The slab's 3 methods with dispersion span 0.20 eV, or 15% of r²SCAN+rVV10's value.", "zero_point_term_to_add_eV": {"r²SCAN+rVV10": -0.06}}, {"quantity": "largest rise, with further reactions", "definition": "Each method's own largest rise from one state to a later one, between the reactants and the products, among the states that it calculated. In r²SCAN+rVV10 it's from the surface before the step to the products apart. It isn't that of the equation as written, since other bonds have changed too (in the surface after the step, Ge44–Ge52 and Ge45–Ge52 parted).", "eV": {"r²SCAN+rVV10": 5.78, "HSE06-D3(BJ)": 5.88, "rev-vdW-DF2": 4.93, "RPBE": 4.43}, "agreement": "The slab's 3 methods with dispersion span 0.95 eV, or 16% of r²SCAN+rVV10's value.", "zero_point_term_to_add_eV": {"r²SCAN+rVV10": -0.18}}, {"quantity": "reaction energy, with further reactions", "definition": "The energy of the products apart less that of the surface before the step. It's negative where the step releases energy. The surface after is the lowest of 3 relaxed forms. It isn't that of the equation as written, since other bonds have changed too (in the surface after the step, Ge44–Ge52 and Ge45–Ge52 parted).", "eV": {"r²SCAN+rVV10": 5.78, "HSE06-D3(BJ)": 5.88, "rev-vdW-DF2": 4.93, "RPBE": 4.43}, "agreement": "The slab's 3 methods with dispersion agree on the sign, and span 0.95 eV, or 16% of r²SCAN+rVV10's value. RPBE, without dispersion, has the same sign as r²SCAN+rVV10.", "zero_point_term_to_add_eV": {"r²SCAN+rVV10": -0.18}}, {"quantity": "reaction energy to the lowest product found", "definition": "The same equation's energy, to the lowest product of a separate search over sites and conformers, which a learned potential proposed and DFT relaxed. No path to that product was calculated. This case's series take this value. Its route or site: directly. In it Ge41 is bonded to Ge36, Ge33 and Ge56; Si42 is bonded to Si37, Si34 and Ge50; Ge52 is bonded to Ge44 and Ge45.", "eV": {"r²SCAN+rVV10": 5.94, "HSE06-D3(BJ)": 5.99, "rev-vdW-DF2": 5.11, "RPBE": 4.61}, "agreement": "The slab's 3 methods with dispersion agree on the sign, and span 0.88 eV, or 15% of r²SCAN+rVV10's value. RPBE, without dispersion, has the same sign as r²SCAN+rVV10."}], "notes": ["Where two minima follow each other on the path, the saddle between them wasn't located. They can differ in conformation or in bonding.", "No rate is given, since the barrier or the vibrations that were calculated don't support one."], "states": {"about": "All of these are r²SCAN+rVV10's, unless a key names another method. An atom's number is its place in the cell, and a bonded neighbour is any atom within about 1.3 times the sum of the covalent radii, which at a saddle can be a mere contact. Energies count from the surface before the step, with any arriving gas far away. An imaginary wavenumber is from DFT's curvature along a direction that the optimiser's model gave, so its size is roughly a lower limit. Stiff vibrations are the harmonic ones above 1300 cm⁻¹, of the atoms around the reacting bonds alone. A slab's gap and edges are those of the whole thin slab at its k-points, surface states and underside included, so they aren't the material's own. Those points omit Γ, so they can overstate even the slab's gap, and serve only to compare states. Where a molecule has no bound empty level, its LUMO is a state of its box. The dipole is the whole cell's, and is positive where its positive end is on top. Bader's charges are left out where their basins were doubtful, and on a slab with covalent bonds between like atoms, where their signs can mislead. Hirshfeld's are on another scale, and are usually several times smaller. ", "in_order": [{"state": "the surface before the step", "is": "a minimum", "energy_eV": 0.0, "lengths_Å": {"Si49–H76": 3.33, "Ge52–H76": 1.54, "Si49–Ge41": 2.4, "Si49–Si42": 2.36, "Si49–Ge52": 2.45, "Ge41–Si42": 3.91}, "stiff_vibrations_per_cm": [2055, 2083, 2086, 2156], "bonded_neighbours_Å": {"Ge41": "Si49 2.40, Ge36 2.43, Ge56 2.45, Ge33 2.45", "Si42": "Si37 2.36, Si49 2.36, Si34 2.39, Ge50 2.41", "Si49": "H73 1.49, Si42 2.36, Ge41 2.40, Ge52 2.45", "Ge52": "H76 1.54, Ge44 2.44, Ge45 2.45, Si49 2.45", "H76": "Ge52 1.54"}, "hirshfeld_charges_e": {"Ge41": -0.01, "Si42": 0.0, "Si49": 0.08, "Ge52": 0.06, "H76": -0.06}, "gap_eV": {"r²SCAN+rVV10": 1.68, "HSE06-D3(BJ)": 2.07}, "band_edges_from_the_vacuum_eV": {"r²SCAN+rVV10": {"highest_filled": -5.06, "lowest_empty": -3.38}, "HSE06-D3(BJ)": {"highest_filled": -5.26, "lowest_empty": -3.19}}, "dipole_e_Å": 0.01}, {"state": "the path's start", "is": "a minimum", "energy_eV": 0.0, "lengths_Å": {"Si49–H76": 3.33, "Ge52–H76": 1.54, "Si49–Ge41": 2.4, "Si49–Si42": 2.36, "Si49–Ge52": 2.45, "Ge41–Si42": 3.91}}, {"state": "the saddle", "is": "a saddle", "energy_eV": 1.31, "lengths_Å": {"Si49–H76": 2.0, "Ge52–H76": 1.59, "Si49–Ge41": 2.39, "Si49–Si42": 2.36, "Si49–Ge52": 2.89, "Ge41–Si42": 3.92}, "angles_deg": {"Ge52–H76–Si49": 107, "Ge41–Si49–H76": 120, "Si42–Si49–H76": 120, "Ge52–Si49–H76": 32}, "imaginary_wavenumber_per_cm": 578, "stiff_vibrations_per_cm": [1808, 2086, 2088, 2130], "bonded_neighbours_Å": {"Ge41": "Si49 2.39, Ge36 2.42, Ge56 2.44, Ge33 2.47", "Si42": "Si37 2.34, Si49 2.36, Si34 2.40, Ge50 2.41", "Si49": "H73 1.50, Si42 2.36, Ge41 2.39, Ge52 2.89", "Ge52": "H76 1.59, Ge44 2.46, Ge45 2.47, Si49 2.89", "H76": "Ge52 1.59"}, "hirshfeld_charges_e": {"Ge41": -0.01, "Si42": 0.0, "Si49": 0.1, "Ge52": 0.03, "H76": -0.04}, "gap_eV": {"r²SCAN+rVV10": 1.68, "HSE06-D3(BJ)": 2.06}, "dipole_e_Å": -0.01}, {"state": "intermediate 1", "is": "a minimum", "energy_eV": 0.88, "lengths_Å": {"Si49–H76": 1.58, "Ge52–H76": 1.87, "Si49–Ge41": 2.38, "Si49–Si42": 2.34, "Si49–Ge52": 3.41, "Ge41–Si42": 3.98}}, {"state": "the path's end", "is": "no minimum, but the point to which the atoms were dragged", "energy_eV": 3.89, "lengths_Å": {"Si49–H76": 1.49, "Ge52–H76": 2.87, "Si49–Ge41": 3.08, "Si49–Si42": 2.98, "Si49–Ge52": 4.02, "Ge41–Si42": 3.61}}, {"state": "the surface after the step", "is": "a minimum", "lengths_Å": {"Ge41–Si42": 3.75}, "stiff_vibrations_per_cm": [2077, 2080], "bonded_neighbours_Å": {"Ge41": "Ge33 2.45, Ge56 2.45, Ge36 2.47, Ge52 2.47", "Si42": "Si37 2.37, Si34 2.38, Ge50 2.41, Ge52 2.45", "Ge52": "Si42 2.45, Ge41 2.47"}, "hirshfeld_charges_e": {"Ge41": -0.04, "Si42": -0.03, "Ge52": 0.09}, "gap_eV": {"r²SCAN+rVV10": 0.54, "HSE06-D3(BJ)": 0.81}, "band_edges_from_the_vacuum_eV": {"r²SCAN+rVV10": {"highest_filled": -5.08, "lowest_empty": -4.54}, "HSE06-D3(BJ)": {"highest_filled": -5.19, "lowest_empty": -4.39}}, "dipole_e_Å": -0.04, "other_bonds_since_the_reactants": "Ge41–Ge52 and Si42–Ge52 formed, and Ge44–Ge52 and Ge45–Ge52 parted"}, {"state": "the leaving gas", "is": "a molecule of SiH₂", "lengths_Å": {"Si49–H76": 1.52}, "stiff_vibrations_per_cm": [2036, 2039], "bonded_neighbours_Å": {"Si49": "H73 1.52, H76 1.52", "H76": "Si49 1.52"}, "hirshfeld_charges_e": {"Si49": 0.22, "H76": -0.11}, "homo_lumo_gap_eV": {"r²SCAN+rVV10": 2.24, "HSE06-D3(BJ)": 3.01}}]}, "structures": {"about": "Positions in Å of the reacting groups and the atoms that hold them, with the vacuum along +z. The minima and saddles are r²SCAN+rVV10's. The slab is periodic in its plane, so two bonded atoms may be printed a cell apart.", "the path's start": "Ge33 2.73 5.49 12.62; Si34 5.54 8.31 12.65; Ge36 5.53 2.78 12.38; Si37 8.28 5.55 12.37; Ge41 4.22 4.08 13.97; Si42 6.99 6.84 13.86; Ge44 6.83 1.44 13.95; Ge45 9.63 4.24 13.86; Si49 6.06 5.08 15.13; Ge50 8.80 7.78 15.14; Ge52 7.78 3.33 15.18; Ge56 3.26 2.18 15.16; H73 5.72 5.49 16.52; H76 8.18 2.99 16.62", "the saddle": "Ge33 2.73 5.49 12.63; Si34 5.54 8.30 12.66; Ge36 5.52 2.78 12.36; Si37 8.28 5.54 12.36; Ge41 4.23 4.05 13.96; Si42 7.01 6.82 13.86; Ge44 6.80 1.45 13.94; Ge45 9.62 4.25 13.87; Si49 6.08 5.05 15.11; Ge50 8.80 7.78 15.15; Ge52 8.10 2.99 15.35; Ge56 3.25 2.17 15.16; H73 5.67 5.53 16.46; H76 7.25 3.94 16.30", "the surface after the step": "Ge33 2.71 5.48 12.61; Si34 5.54 8.32 12.65; Ge36 5.58 2.84 12.40; Si37 8.23 5.50 12.39; Ge41 4.25 4.17 14.00; Si42 6.91 6.81 13.87; Ge44 7.04 1.63 13.93; Ge45 9.44 4.03 13.87; Ge50 8.76 7.74 15.11; Ge52 6.22 4.93 15.28; Ge56 3.30 2.21 15.13"}, "notes_on_the_results": {"doubts": ["By the surface after the step, Ge44–Ge52 and Ge45–Ge52 parted too. The equation doesn't show that, and the energies include it."]}, "run_times": ["search for the step's paths with the learned potential PET-MAD and D3(BJ) (80 atoms): 1,843 s on 16 vCPUs (Intel Xeon).", "starts for a second search with the learned potential PET-MAD and D3(BJ) (80 atoms): 157 s on 8 vCPUs (AMD EPYC).", "searches for saddles and their ends with a learned potential, and not DFT (80 atoms): 97 s on one shared H100.", "r²SCAN+rVV10 relaxation in VASP, with the learned potential PET-MAD choosing the steps, 6 runs (77 to 80 atoms): 330 to 877 s each on 32 vCPUs (AMD EPYC, Intel Xeon).", "r²SCAN+rVV10 single point in VASP, after a rough start in RPBE, 11 runs (77 to 80 atoms): 231 to 5,112 s each on 32 vCPUs (AMD EPYC, Intel Xeon).", "r²SCAN+rVV10 search for saddles and their ends in VASP, with the learned potential PET-MAD choosing the steps (80 atoms): 50,889 s on 32 vCPUs (AMD EPYC).", "search for the lowest product with the learned potential PET-MAD and D3(BJ) (80 atoms): 107 s on 16 vCPUs (AMD EPYC).", "first guesses at the step's saddles with the learned potential PET-MAD and D3(BJ) (80 atoms): 197 s on 16 vCPUs (AMD EPYC).", "relaxations with a learned potential, and not DFT (77 atoms): 6 s on one shared H100.", "checks of the proposed structures with the learned potential PET-MAD and D3(BJ) (80 atoms): 33 s on 8 vCPUs (AMD EPYC).", "r²SCAN+rVV10 relaxation of a molecule in VASP, with the learned potential PET-MAD choosing the steps (3 atoms): 93 s on 8 vCPUs (Intel Xeon).", "r²SCAN+rVV10 single point of a molecule in VASP, after a rough start in RPBE (3 atoms): 170 s on 8 vCPUs (Intel Xeon).", "rev-vdW-DF2 single point in VASP, after a rough start in RPBE, 4 runs (77 to 80 atoms): 353 to 1,040 s each on 16 vCPUs (AMD EPYC, Intel Xeon).", "RPBE single point in VASP, after a rough start in RPBE, 4 runs (77 to 80 atoms): 160 to 463 s each on 16 vCPUs (AMD EPYC, Intel Xeon).", "HSE06-D3(BJ) single point in VASP, after a rough start in RPBE, 4 runs (77 to 80 atoms): 1,115 to 2,549 s each on 32 vCPUs (AMD EPYC).", "rev-vdW-DF2 single point of a molecule in VASP, after a rough start in RPBE (3 atoms): 87 s on 8 vCPUs (AMD EPYC).", "RPBE single point of a molecule in VASP, after a rough start in RPBE (3 atoms): 49 s on 8 vCPUs (AMD EPYC).", "HSE06-D3(BJ) single point of a molecule in VASP, after a rough start in RPBE (3 atoms): 66 s on 8 vCPUs (AMD EPYC).", "r²SCAN+rVV10 force constants by finite differences in VASP, 3 runs (77 to 80 atoms): 4,127 to 9,673 s each on 32 vCPUs (AMD EPYC).", "r²SCAN+rVV10 force constants by finite differences in VASP (3 atoms): 408 s on 8 vCPUs (AMD EPYC)."]}